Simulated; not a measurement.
{"formula": "La2RuZn", "space_group": "Amm2", "property": "optical response and colour of a metal", "method": {"name": "r²SCAN", "program": "dft", "known_error": "In our tests on 21 metals, its reflectance near 633 nm missed the measured one by 4 percentage points in the median, but by 19 to 28 in copper, TiN and AuAl₂, and in an earlier test by 38 in VN."}, "notes": ["The spectrum is that of independent particles, without local fields or spin–orbit coupling. The free electrons' damping isn't calculated, but taken as 0.1 eV. The transitions between bands are smeared by 0.1 eV, and their lifetimes, which would smooth peaks and dips, are left out.", "A reflectance is a flat surface's at normal incidence, and the colour is that of its mirror reflection in daylight. They and ε are means over polarisations. The film is free-standing and has that mean ε, and the sunlight is AM1.5G. The sphere is far smaller than the wavelength, and a value for a range is a mean over photon energy.", "r²SCAN misplaces the f levels of La, so the transitions from or to them are unreliable.", "The lowest plasmon is taken as the first energy at which ε₁ rises through zero with an ε₂ under 2, or under 5 if that zero is sharp. The strongest peak of energy loss can lie far higher. Over 8 eV ε₁ often grazes zero, so the plasmon can be many eV wide, and another zero could have counted. Its energy hasn't been tested against measurement."], "caution": "The crystal's structure or ground state is in some doubt; see the notes after the results.", "structure": {"cell": {"a": 4.663, "b": 4.052, "c": 10.938}, "sites": [["La", "2a", 0, 0, 0], ["La", "2b", 0.5, 0, 0.2689], ["Ru", "2a", 0, 0, 0.6756], ["Zn", "2b", 0.5, 0, 0.5628]], "relaxed_in": "r²SCAN", "starting_structure": "a calculated one from the Alexandria database"}, "values": {"unscreened_plasma_energy_of_free_electrons_eV": 3.31, "least_unscreened_plasma_energy_over_polarisations_eV": 2.56, "polarisation_of_plasmon_and_onset": "along a", "lowest_plasmon_eV": 11.19, "interband_onset_eV": null, "reflectance_percent": {"450 nm": 56, "550 nm": 55, "633 nm": 58, "650 nm": 58}, "permittivity_at_633_nm": {"ε1": -2.4, "ε2": 22}, "interband_ε2": {"0.5 eV": 58, "0.75 eV": 47, "1 eV": 33, "1.25 eV": 30, "1.5 eV": 30, "2 eV": 21, "3 eV": 14, "5 eV": 5.2}, "plasmonic_quality_−ε1/ε2_at_633_nm": 0.11, "colour_CIELAB": {"L*": 79, "a*": 1, "b*": -1, "C*": 2}, "sunlight_absorbed_by_an_opaque_piece_percent": 40, "daylight_through_a_10_nm_film_percent": 22, "width_of_hyperbolic_range_eV": 0.0, "absorption_of_a_small_sphere_in_water_um2_per_um3": {"400 to 700 nm": 15, "700 to 1350 nm": 4.7}, "mean_interband_ε2_from_800_to_2500_nm": 38}, "ground_state": {"method": "r²SCAN", "program": "dft", "energy_above_hull_meV_per_atom": 122, "magnetic_order": "none"}, "notes_on_the_results": {"notes": ["The free electrons' plasma energy is 3.31 eV (3.9 along a, 3.4 along b and 2.6 along c). The plasmon is given for light polarised along a, where the crystal conducts best. That polarisation's ε₁ first rises through zero at 2.16 eV, but with an ε₂ of 16 that is too damped to count as a plasmon. The lowest zero that is sharp, or has little loss, is the plasmon at 11.19 eV.", "For light polarised along a, the ε₂ of the transitions between bands is already over 1 at 0.3 eV, the lowest energy that is looked at, so no onset is given. A clear window, in which it stays under 1 just above the plasmon, is looked for only where the plasmon lies under 5 eV.", "At 633 nm, by axis, ε is −2.0 + 16i along a, −8.2 + 22i along b and 3.0 + 27i along c. Depending on the polarisation, it reflects 53% along a, 63% along b and 57% along c, a contrast of 10 points.", "The absorption of a small sphere of it in water has no strong, clear peak between 0.5 and 5 eV, but rises to 96 μm² per μm³ by 5 eV. The sphere's plasmon needs ε₁ near −3.5 and a small ε₂.", "From 0.38 eV to 2.35 eV, ε₁ is negative for one polarisation and positive for another. But to count as hyperbolic it has to be larger in size than ε₂ in both, and no such range is 0.05 eV wide. Within that stretch it comes nearest at 1.01 eV, where ε is −17 + 32i along a, 5.0 + 48i along b and 12 + 22i along c.", "The remaining notes are on the crystal's structure and ground state.", "Started from a learned potential's guess instead, DFT relaxes the crystal into another form, with space group Amm2 and 25.25 Å³ per atom, which is 31 meV per atom lower.", "Another structure of this formula, one from OQMD in space group P2_1/m, lies 54 meV per atom below the crystal."]}, "run_times": {"this_property": ["r²SCAN single point with independent-particle optics (4 atoms, 576 k-points, 85 bands, k·p interpolation between the k-points): 3.1 min on 4 vCPUs (Intel Xeon)."]}}